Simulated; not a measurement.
{"material": "amorphous Sr₀.₇Ga₀.₃O₁.₁₅ on Ge", "family": "amorphous insulators on silicon, germanium and other cubic channels", "design": {"channel": "Ge", "host": "Sr", "guest": "Ga", "share": 0.3, "nitrogen": 0}, "what": "one periodic stack of amorphous Sr₀.₇Ga₀.₃O₁.₁₅ and Ge(001), with two interfaces", "formula": "Ga18Sr42Ge88O85", "method": "A stack is periodic, with two abrupt interfaces on Ge(001), and has no native oxide, interlayer, hydrogen or fixed charge. The insulator has just enough extra anions to take the electrons of the faces' cut bonds. The insulator was melted and quenched between the faces by the learned potential PET-MAD, with every mass set to 25 u, under restraints that keep the channel whole, its back bonds free of anions, the anions apart and the film unpolarised. Then r²SCAN relaxed it for up to about eight steps at one k-point, with the channel's inner planes held, and lined up the two sides by the potentials at their atoms. The insulator's edges are medians over 6 cells of the glass alone, which PET-MAD quenched and r²SCAN relaxed. They are from PBE0 with 1/ε∞ of exact exchange, in one snapshot of PET-MAD's zero-point and 300 K vibrations. The channel's edges are HSE06's at r²SCAN's lattice, with the valence edge raised as spin–orbit coupling raises r²SCAN's. The code is our DFT code, but for the channel's lattice and spin–orbit shift and the glass's ε∞, which are VASP's.", "check_against_measurements": {"summary": "This method failed its check, against internal photoemission from one group on 12 channels and photoemission from seven groups on silicon. Between channels, a change in the insulator's conduction edge over the channel's valence edge was 0.68 eV off (root mean square), where 0.5 was allowed and predicting no change gives 0.70. A change of insulator was 0.69 eV off for electrons, against 0.64, and 0.87 for holes, against 0.92. Without silica, both were about twice as far off as predicting no change. Against internal photoemission, the conduction edges of insulators other than silica lay 0.5 eV too low on silicon, on average, and 0.5 eV too high on germanium. Barriers for holes were 0.7 eV too high on average, and Al₂O₃'s and HfO₂'s on silicon 0.9 to 2.3 eV too high. Nine of the alloy channels weren't compared, SiGe among them. The channel's gap, which the barrier for electrons subtracts, is unchecked, as are the density, the permittivity and the bonds.", "properties": {}}, "caveats": ["The potential feels no long-range field, and it sets where the ions near the interface end up, and so the interface's dipole. Melting eight pairs again in r²SCAN moved their mean barriers by up to 0.7 eV, and the standard errors leave that out.", "A stack has a gap if r²SCAN gives it over 0.3 eV at its one k-point. The others are averaged in, and the mean is unsound if they are the majority.", "By our own rule, a cell is partly crystallised if its cations' strongest Bragg peak is over half a perfect crystal's. Glassy ones have 0.15 to 0.4 of it, and some lie between.", "The hybrid's gaps of these glasses can miss those of real films by about 2 eV either way. Silica's is 9.9 eV against a measured 8.9 (Afanas'ev and Stesmans, 2000)."], "this_stack": {"electron_barrier_ev": 1.859, "hole_barrier_ev": 2.519, "r2scan_gap_at_one_k_point_ev": 0.796}, "mean_of_all_stacks": {"electron_barrier_ev": 1.723, "hole_barrier_ev": 2.655, "percent_with_a_gap": 100.0}, "partly_crystallised": false, "strongest_bragg_peak_of_the_cations": 0.145, "mean_atom_of_the_channel_faces": {"bonds_to_insulator_anions": 2.0, "bonds_to_insulator_cations": 0.0, "bonds_along_the_face": 0.0, "share_with_under_four_bonds": 0.0}, "largest_force_left_ev_angstrom": 0.069, "quench_ps": 14.4, "structure_from_learned_potential": {"lattice_angstrom": [[11.361, 0.0, 0.0], [0.0, 11.361, 0.0], [0.0, 0.0, 36.365]], "sites_fractional": [["Ge", 0.9957, 0.9899, 0.3851], ["Ge", 0.277, 0.266, 0.3955], ["Ge", 0.024, 0.5237, 0.3888], ["Ge", 0.2293, 0.731, 0.3981], ["Ge", 0.5195, 0.0221, 0.3906], ["Ge", 0.7393, 0.2396, 0.3932], ["Ge", 0.479, 0.5021, 0.3927], ["Ge", 0.7886, 0.7819, 0.3981], ["Ge", 0.134, 0.3743, 0.3543], ["Ge", 0.3795, 0.1311, 0.3523], ["Ge", 0.1322, 0.867, 0.3521], ["Ge", 0.3693, 0.6353, 0.3533], ["Ge", 0.6271, 0.3863, 0.3555], ["Ge", 0.875, 0.1294, 0.3509], ["Ge", 0.6358, 0.8755, 0.3556], ["Ge", 0.883, 0.64, 0.3534], ["Ge", 0.0039, 0.255, 0.314], ["Ge", 0.2533, 0.0018, 0.3142], ["Ge", 0.0043, 0.7535, 0.3117], ["Ge", 0.2525, 0.5018, 0.3135], ["Ge", 0.5053, 0.2568, 0.3138], ["Ge", 0.7495, 0.0012, 0.3131], ["Ge", 0.5038, 0.7552, 0.3151], ["Ge", 0.7548, 0.5072, 0.3154], ["Ge", 0.125, 0.125, 0.2734], ["Ge", 0.375, 0.375, 0.2734], ["Ge", 0.125, 0.625, 0.2734], ["Ge", 0.375, 0.875, 0.2734], ["Ge", 0.625, 0.125, 0.2734], ["Ge", 0.875, 0.375, 0.2734], ["Ge", 0.625, 0.625, 0.2734], ["Ge", 0.875, 0.875, 0.2734], ["Ge", 0.0, 0.0, 0.2343], ["Ge", 0.25, 0.25, 0.2343], ["Ge", 0.0, 0.5, 0.2343], ["Ge", 0.25, 0.75, 0.2343], ["Ge", 0.5, 0.0, 0.2343], ["Ge", 0.75, 0.25, 0.2343], ["Ge", 0.5, 0.5, 0.2343], ["Ge", 0.75, 0.75, 0.2343], ["Ge", 0.125, 0.375, 0.1953], ["Ge", 0.375, 0.125, 0.1953], ["Ge", 0.125, 0.875, 0.1953], ["Ge", 0.375, 0.625, 0.1953], ["Ge", 0.625, 0.375, 0.1953], ["Ge", 0.875, 0.125, 0.1953], ["Ge", 0.625, 0.875, 0.1953], ["Ge", 0.875, 0.625, 0.1953], ["Ge", 0.0, 0.25, 0.1562], ["Ge", 0.25, 0.0, 0.1562], ["Ge", 0.0, 0.75, 0.1562], ["Ge", 0.25, 0.5, 0.1562], ["Ge", 0.5, 0.25, 0.1562], ["Ge", 0.75, 0.0, 0.1562], ["Ge", 0.5, 0.75, 0.1562], ["Ge", 0.75, 0.5, 0.1562], ["Ge", 0.125, 0.125, 0.1172], ["Ge", 0.375, 0.375, 0.1172], ["Ge", 0.125, 0.625, 0.1172], ["Ge", 0.375, 0.875, 0.1172], ["Ge", 0.625, 0.125, 0.1172], ["Ge", 0.875, 0.375, 0.1172], ["Ge", 0.625, 0.625, 0.1172], ["Ge", 0.875, 0.875, 0.1172], ["Ge", 0.0023, 0.9998, 0.0765], ["Ge", 0.249, 0.2515, 0.0776], ["Ge", 0.9998, 0.5021, 0.0776], ["Ge", 0.2521, 0.7484, 0.0786], ["Ge", 0.5045, 0.996, 0.0786], ["Ge", 0.7562, 0.2478, 0.0774], ["Ge", 0.5039, 0.4973, 0.0775], ["Ge", 0.7565, 0.7453, 0.0767], ["Ge", 0.1257, 0.3802, 0.0392], ["Ge", 0.3822, 0.1279, 0.0418], ["Ge", 0.1318, 0.8743, 0.0388], ["Ge", 0.3764, 0.6222, 0.0404], ["Ge", 0.6384, 0.3797, 0.0387], ["Ge", 0.8867, 0.1313, 0.0366], ["Ge", 0.6308, 0.8695, 0.0396], ["Ge", 0.8878, 0.6304, 0.0352], ["Ge", 0.9942, 0.2807, 0.9961], ["Ge", 0.2757, 0.9896, 0.0034], ["Ge", 0.0423, 0.7309, 0.9956], ["Ge", 0.2412, 0.5122, 0.0007], ["Ge", 0.5287, 0.2301, 0.0047], ["Ge", 0.7455, 0.0083, 0.0028], ["Ge", 0.4879, 0.7585, 0.0023], ["Ge", 0.7764, 0.4905, 0.9974], ["Sr", 0.5734, 0.1478, 0.4727], ["O", 0.6275, 0.133, 0.4065], ["O", 0.7253, 0.0804, 0.6662], ["Sr", 0.319, 0.6019, 0.7566], ["O", 0.526, 0.3928, 0.744], ["O", 0.2543, 0.1605, 0.8247], ["O", 0.0921, 0.7281, 0.6387], ["Sr", 0.2457, 0.0742, 0.722], ["O", 0.1396, 0.6176, 0.7149], ["Ga", 0.4636, 0.9727, 0.5333], ["O", 0.1589, 0.5115, 0.5012], ["Sr", 0.7041, 0.7214, 0.7096], ["O", 0.3332, 0.0688, 0.6117], ["O", 0.5273, 0.341, 0.5007], ["Sr", 0.6736, 0.0298, 0.8039], ["Ga", 0.6038, 0.5146, 0.7678], ["Ga", 0.3607, 0.0675, 0.8498], ["O", 0.7624, 0.1221, 0.5152], ["O", 0.144, 0.621, 0.981], ["O", 0.7784, 0.2684, 0.4411], ["Sr", 0.2223, 0.186, 0.5613], ["O", 0.6333, 0.1162, 0.9923], ["O", 0.843, 0.8921, 0.5468], ["O", 0.2737, 0.867, 0.7205], ["O", 0.3668, 0.3219, 0.5973], ["O", 0.5, 0.5576, 0.4373], ["Sr", 0.3516, 0.8538, 0.9259], ["O", 0.4605, 0.41, 0.8848], ["Sr", 0.1206, 0.351, 0.812], ["O", 0.0548, 0.0502, 0.5695], ["O", 0.961, 0.1948, 0.817], ["O", 0.133, 0.7143, 0.8717], ["Ga", 0.2598, 0.7921, 0.8463], ["Sr", 0.8556, 0.4028, 0.7181], ["Ga", 0.3621, 0.2075, 0.6368], ["Sr", 0.1473, 0.4063, 0.6885], ["O", 0.7242, 0.5409, 0.9549], ["O", 0.7997, 0.1778, 0.7538], ["Ga", 0.5395, 0.6844, 0.6422], ["Sr", 0.4964, 0.433, 0.6794], ["O", 0.5447, 0.9177, 0.9093], ["O", 0.4439, 0.0917, 0.7479], ["O", 0.677, 0.8226, 0.8509], ["Sr", 0.6071, 0.1875, 0.7196], ["O", 0.0769, 0.7822, 0.5572], ["O", 0.5149, 0.7047, 0.9583], ["O", 0.4057, 0.7453, 0.8675], ["O", 0.6993, 0.8892, 0.7546], ["Sr", 0.5379, 0.7739, 0.4599], ["Sr", 0.5102, 0.4835, 0.9432], ["Sr", 0.0849, 0.7973, 0.7542], ["O", 0.0563, 0.2337, 0.9549], ["O", 0.3058, 0.5864, 0.5731], ["O", 0.9044, 0.6695, 0.8913], ["Sr", 0.5448, 0.2487, 0.5602], ["Sr", 0.4899, 0.6859, 0.5599], ["O", 0.1228, 0.6216, 0.4135], ["O", 0.93, 0.4497, 0.4188], ["O", 0.4637, 0.9841, 0.4337], ["O", 0.5221, 0.2032, 0.6505], ["Ga", 0.7114, 0.9831, 0.5348], ["Sr", 0.6206, 0.1094, 0.9242], ["Ga", 0.3638, 0.4859, 0.6072], ["O", 0.2794, 0.7876, 0.4401], ["O", 0.4401, 0.1589, 0.8855], ["Sr", 0.2872, 0.7194, 0.6726], ["Sr", 0.8304, 0.6787, 0.5194], ["O", 0.0183, 0.8041, 0.9532], ["Sr", 0.19, 0.7283, 0.501], ["Sr", 0.7509, 0.7032, 0.8018], ["Ga", 0.5483, 0.2863, 0.8685], ["Ga", 0.0191, 0.6601, 0.6802], ["Ga", 0.9065, 0.3588, 0.4585], ["O", 0.4746, 0.9709, 0.8271], ["O", 0.4996, 0.6506, 0.6902], ["O", 0.0721, 0.0639, 0.4194], ["Ga", 0.6917, 0.2232, 0.6434], ["O", 0.7061, 0.3509, 0.6749], ["O", 0.2593, 0.7742, 0.7974], ["O", 0.6932, 0.7347, 0.6403], ["O", 0.9543, 0.5129, 0.6677], ["O", 0.5173, 0.6549, 0.7754], ["O", 0.2723, 0.2238, 0.4416], ["Ga", 0.5264, 0.8612, 0.8618], ["O", 0.3622, 0.8469, 0.5352], ["O", 0.5933, 0.9354, 0.5019], ["O", 0.3754, 0.3891, 0.4055], ["O", 0.6241, 0.6493, 0.512], ["O", 0.7462, 0.5544, 0.746], ["O", 0.8766, 0.6158, 0.5806], ["O", 0.9854, 0.9383, 0.8879], ["Ga", 0.0149, 0.9236, 0.5406], ["Sr", 0.6587, 0.4815, 0.4759], ["Sr", 0.341, 0.4083, 0.474], ["O", 0.2593, 0.9454, 0.8678], ["O", 0.5291, 0.5386, 0.6152], ["O", 0.3943, 0.1125, 0.5215], ["Sr", 0.452, 0.5555, 0.8373], ["O", 0.0411, 0.3023, 0.7454], ["O", 0.5888, 0.2262, 0.8229], ["Sr", 0.413, 0.2681, 0.7872], ["O", 0.7376, 0.7289, 0.4395], ["Sr", 0.0891, 0.5744, 0.587], ["O", 0.9666, 0.7089, 0.807], ["O", 0.491, 0.265, 0.9596], ["Sr", 0.0774, 0.0234, 0.8319], ["O", 0.3016, 0.4523, 0.7994], ["O", 0.6527, 0.4973, 0.817], ["O", 0.8851, 0.9046, 0.4115], ["O", 0.0056, 0.2676, 0.487], ["O", 0.071, 0.9367, 0.4937], ["O", 0.2367, 0.0332, 0.9587], ["Sr", 0.7808, 0.3286, 0.8231], ["O", 0.3814, 0.8748, 0.9924], ["O", 0.7343, 0.2772, 0.598], ["Sr", 0.7692, 0.4963, 0.621], ["Sr", 0.5397, 0.9826, 0.6324], ["Sr", 0.8603, 0.4422, 0.9098], ["O", 0.8832, 0.3837, 0.9793], ["Sr", 0.4417, 0.875, 0.7628], ["O", 0.7877, 0.97, 0.9578], ["Ga", 0.9611, 0.1739, 0.7661], ["O", 0.3078, 0.4399, 0.9647], ["O", 0.8823, 0.463, 0.4983], ["O", 0.0294, 0.0258, 0.7563], ["Sr", 0.0086, 0.0227, 0.9461], ["Sr", 0.8884, 0.7945, 0.6117], ["O", 0.7004, 0.2931, 0.8904], ["O", 0.2999, 0.5013, 0.6535], ["Ga", 0.9956, 0.6239, 0.8475], ["Ga", 0.0139, 0.7874, 0.9003], ["Sr", 0.9002, 0.2122, 0.5592], ["Sr", 0.8475, 0.9823, 0.7152], ["Sr", 0.2407, 0.8743, 0.5934], ["Ga", 0.0424, 0.4115, 0.5141], ["O", 0.9225, 0.7778, 0.7], ["O", 0.5876, 0.0095, 0.5695], ["O", 0.4334, 0.7937, 0.6232], ["O", 0.9753, 0.4642, 0.8503], ["Sr", 0.9231, 0.0667, 0.467], ["O", 0.0612, 0.3555, 0.5612], ["Sr", 0.2953, 0.2473, 0.9322], ["Sr", 0.2482, 0.014, 0.456], ["Sr", 0.7189, 0.7868, 0.9195], ["O", 0.2757, 0.2373, 0.6777]]}, "structure_after_r2scan": {"lattice_angstrom": [[11.361, 0.0, 0.0], [0.0, 11.361, 0.0], [0.0, 0.0, 36.365]], "sites_fractional": [["Ge", 0.9882, 0.9845, 0.384], ["Ge", 0.2721, 0.2541, 0.3914], ["Ge", 0.0188, 0.5141, 0.3864], ["Ge", 0.2235, 0.7226, 0.3965], ["Ge", 0.5109, 0.0119, 0.3872], ["Ge", 0.7261, 0.229, 0.391], ["Ge", 0.4721, 0.4892, 0.3901], ["Ge", 0.7782, 0.7765, 0.3955], ["Ge", 0.1297, 0.3676, 0.3527], ["Ge", 0.3768, 0.1239, 0.3492], ["Ge", 0.1268, 0.863, 0.3518], ["Ge", 0.3667, 0.6288, 0.3524], ["Ge", 0.623, 0.3796, 0.3542], ["Ge", 0.8706, 0.1257, 0.3504], ["Ge", 0.6307, 0.8702, 0.3533], ["Ge", 0.8788, 0.6342, 0.3528], ["Ge", 0.9994, 0.2511, 0.3127], ["Ge", 0.2482, 0.9965, 0.3128], ["Ge", 0.0003, 0.7494, 0.3111], ["Ge", 0.2489, 0.4977, 0.3126], ["Ge", 0.5025, 0.2534, 0.3123], ["Ge", 0.7468, 0.9984, 0.3121], ["Ge", 0.4994, 0.7504, 0.3136], ["Ge", 0.7515, 0.5034, 0.3144], ["Ge", 0.125, 0.125, 0.2734], ["Ge", 0.375, 0.375, 0.2734], ["Ge", 0.125, 0.625, 0.2734], ["Ge", 0.375, 0.875, 0.2734], ["Ge", 0.625, 0.125, 0.2734], ["Ge", 0.875, 0.375, 0.2734], ["Ge", 0.625, 0.625, 0.2734], ["Ge", 0.875, 0.875, 0.2734], ["Ge", 0.0, 0.0, 0.2343], ["Ge", 0.25, 0.25, 0.2343], ["Ge", 0.0, 0.5, 0.2343], ["Ge", 0.25, 0.75, 0.2343], ["Ge", 0.5, 0.0, 0.2343], ["Ge", 0.75, 0.25, 0.2343], ["Ge", 0.5, 0.5, 0.2343], ["Ge", 0.75, 0.75, 0.2343], ["Ge", 0.125, 0.375, 0.1953], ["Ge", 0.375, 0.125, 0.1953], ["Ge", 0.125, 0.875, 0.1953], ["Ge", 0.375, 0.625, 0.1953], ["Ge", 0.625, 0.375, 0.1953], ["Ge", 0.875, 0.125, 0.1953], ["Ge", 0.625, 0.875, 0.1953], ["Ge", 0.875, 0.625, 0.1953], ["Ge", 0.0, 0.25, 0.1562], ["Ge", 0.25, 0.0, 0.1562], ["Ge", 0.0, 0.75, 0.1562], ["Ge", 0.25, 0.5, 0.1562], ["Ge", 0.5, 0.25, 0.1562], ["Ge", 0.75, 0.0, 0.1562], ["Ge", 0.5, 0.75, 0.1562], ["Ge", 0.75, 0.5, 0.1562], ["Ge", 0.125, 0.125, 0.1172], ["Ge", 0.375, 0.375, 0.1172], ["Ge", 0.125, 0.625, 0.1172], ["Ge", 0.375, 0.875, 0.1172], ["Ge", 0.625, 0.125, 0.1172], ["Ge", 0.875, 0.375, 0.1172], ["Ge", 0.625, 0.625, 0.1172], ["Ge", 0.875, 0.875, 0.1172], ["Ge", 0.0001, 0.0008, 0.0768], ["Ge", 0.2471, 0.2521, 0.0778], ["Ge", 0.9981, 0.5021, 0.0776], ["Ge", 0.2505, 0.7492, 0.0788], ["Ge", 0.5021, 0.9965, 0.0785], ["Ge", 0.7537, 0.2485, 0.0772], ["Ge", 0.5021, 0.4987, 0.0778], ["Ge", 0.7543, 0.7467, 0.0768], ["Ge", 0.1222, 0.3791, 0.0385], ["Ge", 0.376, 0.1257, 0.0413], ["Ge", 0.1276, 0.8736, 0.0389], ["Ge", 0.3732, 0.6219, 0.0403], ["Ge", 0.6311, 0.3776, 0.0383], ["Ge", 0.8816, 0.1292, 0.0357], ["Ge", 0.6257, 0.8684, 0.0388], ["Ge", 0.8824, 0.6279, 0.0348], ["Ge", 0.9882, 0.2794, 0.9952], ["Ge", 0.2701, 0.9866, 0.0026], ["Ge", 0.0375, 0.7296, 0.9959], ["Ge", 0.237, 0.5134, 0.0004], ["Ge", 0.5203, 0.2285, 0.004], ["Ge", 0.7362, 0.0088, 0.0016], ["Ge", 0.4818, 0.7582, 0.0012], ["Ge", 0.7695, 0.4867, 0.9972], ["Sr", 0.544, 0.1277, 0.4707], ["O", 0.6154, 0.1232, 0.4046], ["O", 0.685, 0.0609, 0.6632], ["Sr", 0.2779, 0.593, 0.7567], ["O", 0.4969, 0.3711, 0.7425], ["O", 0.2213, 0.1481, 0.8257], ["O", 0.0513, 0.7104, 0.6379], ["Sr", 0.2063, 0.0579, 0.72], ["O", 0.1001, 0.6025, 0.7137], ["Ga", 0.4293, 0.9517, 0.5311], ["O", 0.1341, 0.4903, 0.497], ["Sr", 0.6601, 0.7044, 0.708], ["O", 0.2954, 0.0494, 0.608], ["O", 0.4957, 0.318, 0.4995], ["Sr", 0.644, 0.016, 0.8033], ["Ga", 0.5664, 0.4975, 0.7663], ["Ga", 0.3292, 0.0561, 0.8507], ["O", 0.7332, 0.1002, 0.5116], ["O", 0.1444, 0.6261, 0.9806], ["O", 0.7608, 0.2642, 0.4382], ["Sr", 0.1836, 0.1653, 0.5579], ["O", 0.6258, 0.1175, 0.9908], ["O", 0.8075, 0.8715, 0.5448], ["O", 0.2387, 0.8488, 0.7194], ["O", 0.3241, 0.3022, 0.5944], ["O", 0.4937, 0.5408, 0.4348], ["Sr", 0.3286, 0.8407, 0.9262], ["O", 0.4294, 0.3971, 0.8846], ["Sr", 0.0863, 0.3364, 0.8111], ["O", 0.0149, 0.0332, 0.5657], ["O", 0.9251, 0.1796, 0.8156], ["O", 0.1037, 0.7036, 0.8704], ["Ga", 0.2314, 0.7825, 0.8462], ["Sr", 0.8128, 0.3842, 0.7168], ["Ga", 0.3208, 0.1879, 0.6339], ["Sr", 0.1066, 0.3889, 0.6875], ["O", 0.7125, 0.5337, 0.9549], ["O", 0.7641, 0.1587, 0.7512], ["Ga", 0.4994, 0.6613, 0.6399], ["Sr", 0.4536, 0.4105, 0.6777], ["O", 0.5196, 0.9087, 0.9075], ["O", 0.4016, 0.0797, 0.7461], ["O", 0.6486, 0.8192, 0.8475], ["Sr", 0.5702, 0.1667, 0.718], ["O", 0.0405, 0.7606, 0.5547], ["O", 0.5068, 0.7009, 0.9574], ["O", 0.379, 0.7349, 0.8659], ["O", 0.6538, 0.878, 0.7518], ["Sr", 0.519, 0.7545, 0.457], ["Sr", 0.5002, 0.4761, 0.9417], ["Sr", 0.0471, 0.785, 0.753], ["O", 0.0467, 0.2314, 0.9535], ["O", 0.2673, 0.5677, 0.5701], ["O", 0.8782, 0.6631, 0.8916], ["Sr", 0.5043, 0.2286, 0.56], ["Sr", 0.4546, 0.6628, 0.5572], ["O", 0.1184, 0.6114, 0.4106], ["O", 0.926, 0.4367, 0.4159], ["O", 0.4477, 0.9693, 0.4287], ["O", 0.482, 0.1847, 0.6465], ["Ga", 0.6779, 0.9645, 0.5325], ["Sr", 0.597, 0.1003, 0.9237], ["Ga", 0.3224, 0.4663, 0.6045], ["O", 0.2691, 0.7745, 0.4395], ["O", 0.413, 0.1477, 0.8852], ["Sr", 0.2481, 0.7005, 0.6714], ["Sr", 0.8019, 0.6601, 0.5183], ["O", 0.0088, 0.7995, 0.9531], ["Sr", 0.1599, 0.7087, 0.4987], ["Sr", 0.7149, 0.6886, 0.8], ["Ga", 0.5189, 0.2748, 0.868], ["Ga", 0.978, 0.6428, 0.6797], ["Ga", 0.8918, 0.3489, 0.4554], ["O", 0.4411, 0.9613, 0.826], ["O", 0.4589, 0.6272, 0.6876], ["O", 0.0594, 0.054, 0.4199], ["Ga", 0.6517, 0.2042, 0.6409], ["O", 0.6654, 0.331, 0.6726], ["O", 0.2238, 0.7643, 0.7972], ["O", 0.6549, 0.7066, 0.638], ["O", 0.9141, 0.4957, 0.6666], ["O", 0.4791, 0.6373, 0.7729], ["O", 0.2659, 0.2075, 0.437], ["Ga", 0.4982, 0.8525, 0.8603], ["O", 0.3291, 0.8257, 0.5338], ["O", 0.5594, 0.9162, 0.4998], ["O", 0.3642, 0.3803, 0.4019], ["O", 0.5949, 0.6289, 0.5096], ["O", 0.7086, 0.5396, 0.7447], ["O", 0.8405, 0.5947, 0.5793], ["O", 0.9616, 0.9291, 0.8883], ["Ga", 0.979, 0.9026, 0.5383], ["Sr", 0.6345, 0.4535, 0.477], ["Sr", 0.3159, 0.3918, 0.4707], ["O", 0.2297, 0.9331, 0.8684], ["O", 0.4874, 0.5162, 0.6127], ["O", 0.3553, 0.0869, 0.5166], ["Sr", 0.4148, 0.5407, 0.8366], ["O", 0.0025, 0.2865, 0.7438], ["O", 0.5599, 0.2136, 0.8226], ["Sr", 0.381, 0.2519, 0.7869], ["O", 0.7227, 0.7271, 0.4367], ["Sr", 0.0519, 0.5547, 0.5876], ["O", 0.9296, 0.7021, 0.8064], ["O", 0.4766, 0.2607, 0.9591], ["Sr", 0.0454, 0.0096, 0.8315], ["O", 0.2679, 0.4364, 0.7978], ["O", 0.6153, 0.4846, 0.8158], ["O", 0.8736, 0.8993, 0.4079], ["O", 0.9849, 0.2523, 0.4844], ["O", 0.0404, 0.9148, 0.4918], ["O", 0.224, 0.0268, 0.9584], ["Sr", 0.7486, 0.3204, 0.8231], ["O", 0.3784, 0.8757, 0.9905], ["O", 0.6952, 0.2574, 0.5953], ["Sr", 0.7289, 0.4791, 0.6199], ["Sr", 0.5009, 0.9634, 0.6297], ["Sr", 0.8403, 0.4344, 0.9094], ["O", 0.8766, 0.3817, 0.9786], ["Sr", 0.4066, 0.8646, 0.7623], ["O", 0.7718, 0.9667, 0.9563], ["Ga", 0.9245, 0.1575, 0.7647], ["O", 0.2986, 0.4436, 0.9629], ["O", 0.8605, 0.4489, 0.4956], ["O", 0.9926, 0.0099, 0.7544], ["Sr", 0.9956, 0.019, 0.9456], ["Sr", 0.8491, 0.7737, 0.6107], ["O", 0.6715, 0.2873, 0.8897], ["O", 0.255, 0.4836, 0.6501], ["Ga", 0.9644, 0.6182, 0.8468], ["Ga", 0.9907, 0.7784, 0.901], ["Sr", 0.8632, 0.1964, 0.5571], ["Sr", 0.8077, 0.966, 0.7132], ["Sr", 0.2059, 0.8514, 0.5909], ["Ga", 0.0182, 0.3943, 0.5129], ["O", 0.881, 0.7611, 0.6987], ["O", 0.5517, 0.9946, 0.5667], ["O", 0.3964, 0.7728, 0.6207], ["O", 0.9437, 0.4578, 0.8484], ["Sr", 0.9018, 0.0523, 0.4652], ["O", 0.0284, 0.3376, 0.5597], ["Sr", 0.2802, 0.25, 0.9314], ["Sr", 0.2328, 0.0004, 0.4563], ["Sr", 0.6966, 0.7832, 0.9189], ["O", 0.235, 0.2185, 0.6747]]}, "definitions": "The barrier for holes is the channel's valence edge less the insulator's, and that for electrons is the insulator's conduction edge less the channel's. By our own rule, the glass's valence edge passes over one filled level for every 20 anions, which in oxides usually puts it 0.2 to 0.7 eV under the highest, and with nitrogen can put it further. Its conduction edge passes over up to as many empty levels that are spread over fewer than ten atoms.", "run_times": ["r²SCAN and HSE06 on the channel's crystal in our DFT code (8 atoms): 44 s on 16 vCPUs (Intel Xeon).", "melt, quench and vibrations of the glass with PET-MAD, 6 runs (101 atoms): 929 to 975 s each on 4 vCPUs (Intel Xeon).", "r²SCAN relaxation of the glass in our DFT code, 6 runs (101 atoms): 271 to 948 s each on 16 vCPUs (Intel Xeon).", "levels of the glass in our DFT code, once with HSE06 and twice with dielectric-dependent PBE0, 6 runs (101 atoms): 390 to 1,043 s each on 16 vCPUs (Intel Xeon).", "melt and quench of the insulator on the channel with PET-MAD, 10 runs (233 atoms): 810 to 2,174 s each on 16 vCPUs (AMD EPYC).", "r²SCAN relaxation of the stack in our DFT code, 10 runs (233 atoms): 256 to 824 s each on 16 vCPUs (AMD EPYC, Intel Xeon)."]}